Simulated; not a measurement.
{"material": "amorphous In₆₃Ga₂₉Sn₈ oxide", "family": "amorphous oxide semiconductors", "design": {"base": "In", "second": "Ga", "second_percent": 29, "third": "Sn", "third_percent": 8, "fourth": null, "fourth_percent": 0}, "nominal_atomic_percent": {"Ga": 11.42, "In": 24.8, "O": 60.63, "Sn": 3.15}, "method": "One cell of this glass, which learned potentials quenched from the melt and DFT then relaxed. One cell's values scatter about the glass's. Springs kept the hot anions from pairing. So fast a quench leaves more disorder than a real glass has, and the composition may really crystallise or unmix. VASP then calculated the cells in r²SCAN+rVV10 at one k-point, without spin. A cell counts as relaxed if no force is over 0.15 eV/Å. A learned potential proposes how the ions follow a strain or a field, and directions in which it slides are pinned. That can leave one cell's modulus a fifth too high. The moduli are Voigt's averages, an upper bound. Neighbours are counted within 1.32 times the cation's usual distance to its three nearest anions, and their means are over the cations. The mean bond length averages each kind of bond's median. The formation energy is from the elements' crystals and molecules, whose runs had their own cutoff and k-meshes, with no correction. The electrons' responses are plain r²SCAN's. ε∞ is from our DFT code, by perturbation theory on a 3×3×3 mesh, with the cells as VASP had relaxed them. The ions' part of κ is VASP's, with Born charges from a finite field at one k-point. The spectrum is VASP's, of independent electrons on a 3×3×3 mesh, with the empty bands raised by HSE06's shift. Tauc's line is fitted where α is 30,000 to 200,000 per cm, and no gap is given where it ends well below the cells' lowest transitions. The index is at 633 nm, from our DFT code's ε∞, with that spectrum's dispersion.", "check_against_measurements": {"summary": "Against measurements on dense films and bulk glasses of oxides and oxynitrides, this method's mean error, and its root-mean-square error in a change, were: density 1% low and 5% (45 cases); Young's modulus 18% low and 21% (29 cases); index 1% high and 3% (34 cases); dielectric constant κ 3% low and 37% (76 cases); Tauc gap 13% low and 23% (31 cases, and 1 with no value). Over amorphous materials of all sorts, they were 1% high and 2% for 50 bond lengths, and 1% high and 13% for 53 coordination numbers. No formation energy or thermal conductivity was compared. Those cases had ε∞ from VASP's finite field at one k-point, so the index and κ with our DFT code's ε∞ haven't been compared with measurements.", "properties": {"density": {"bar": "met", "least_change_taken_as_resolved": "12%"}, "Young's modulus": {"bar": "missed, with an error in a change of 21% (23% among films), against a bar of 11% and 64% for predicting no change", "least_change_taken_as_resolved": "26%"}, "refractive index": {"bar": "missed, with an error in a change of 4.1% among films, against a bar of 3.5% and 19% for predicting no change", "least_change_taken_as_resolved": "7%"}, "dielectric constant κ": {"bar": "missed, with an error in a change of 37% (45% among films), against a bar of 15% and 90% for predicting no change", "least_change_taken_as_resolved": "57%"}, "mean bond length": {"bar": "missed, with an error in a change of 2.7% among films, against a bar of 2% and 22% for predicting no change", "least_change_taken_as_resolved": "4%"}, "mean coordination number": {"bar": "missed, with an error in a change of 13% (15% among films), against a bar of 10% and 69% for predicting no change", "least_change_taken_as_resolved": "17%"}}}, "atoms_in_the_cell": {"Ga": 12, "In": 24, "O": 60, "Sn": 3}, "density_g_per_cm3": 6.499, "youngs_modulus_gpa": 114.699, "mean_coordination": 5.487, "mean_bond_length_angstrom": 2.094, "formation_energy_ev_per_atom": -1.842, "static_dielectric_constant": 15.186, "refractive_index": 2.128, "bulk_modulus_gpa": 110.383, "shear_modulus_gpa": 43.223, "electronic_dielectric_constant": 4.292, "hse06_gap_between_levels_at_gamma_ev": 2.501, "failures": [], "structure_from_the_learned_potential": {"cubic_cell_side_angstrom": 10.802, "positions_angstrom": {"Ga": [[6.862, 1.44, 5.939], [10.136, 1.495, 1.711], [4.808, 6.238, 3.372], [1.389, 3.668, 8.607], [10.204, 5.322, 3.304], [1.581, 2.206, 5.822], [1.886, 10.677, 3.292], [7.912, 10.567, 1.771], [9.569, 0.241, 4.455], [4.417, 4.522, 9.417], [4.773, 7.23, 10.431], [4.706, 3.98, 1.367]], "In": [[3.402, 9.957, 6.092], [7.328, 2.139, 10.22], [7.649, 6.024, 5.017], [6.34, 9.805, 9.873], [1.512, 0.295, 8.597], [7.364, 4.357, 7.831], [2.538, 1.712, 0.423], [4.982, 9.633, 2.199], [7.547, 7.391, 1.797], [10.273, 8.465, 3.042], [9.081, 7.036, 9.267], [4.417, 1.824, 4.246], [2.016, 3.491, 3.162], [2.315, 7.338, 3.769], [9.243, 9.193, 6.892], [4.572, 1.679, 8.267], [7.323, 3.223, 2.715], [1.914, 8.969, 0.596], [1.935, 5.658, 0.687], [0.193, 5.78, 6.241], [5.896, 7.285, 7.46], [6.508, 9.207, 4.903], [1.559, 7.542, 8.488], [9.541, 3.222, 5.626]], "O": [[6.259, 2.965, 0.96], [2.325, 9.285, 7.821], [7.923, 10.752, 5.654], [0.607, 5.012, 9.755], [5.088, 8.425, 9.071], [1.123, 2.164, 9.557], [10.573, 1.452, 5.394], [2.97, 10.441, 1.735], [2.819, 7.308, 10.42], [1.138, 7.746, 2.023], [8.991, 0.709, 0.291], [5.106, 5.51, 0.082], [7.914, 2.636, 6.783], [0.104, 10.636, 2.77], [8.697, 1.045, 2.966], [6.514, 0.78, 8.875], [9.025, 5.143, 6.434], [2.131, 9.321, 4.521], [5.965, 8.197, 0.712], [0.903, 10.59, 10.675], [0.993, 2.262, 1.713], [3.226, 3.865, 0.026], [4.015, 7.745, 2.523], [5.038, 8.746, 6.258], [0.366, 4.046, 4.34], [9.913, 9.308, 4.897], [5.976, 5.247, 6.275], [8.983, 6.792, 3.172], [2.493, 0.995, 6.876], [2.893, 5.309, 2.506], [0.404, 6.672, 4.372], [10.283, 10.439, 8.245], [6.295, 0.08, 0.898], [3.752, 6.326, 4.938], [5.088, 1.168, 6.347], [0.176, 5.017, 1.641], [5.779, 3.353, 8.912], [7.306, 6.256, 8.62], [3.254, 3.619, 8.082], [5.632, 4.705, 2.815], [9.066, 3.077, 1.399], [10.349, 7.391, 7.554], [4.757, 10.496, 4.119], [7.119, 9.376, 2.947], [2.26, 1.441, 4.179], [0.629, 3.505, 6.911], [3.152, 3.479, 5.26], [9.044, 9.067, 1.235], [7.655, 7.898, 6.21], [4.352, 5.977, 8.229], [0.137, 8.072, 10.059], [8.694, 6.159, 0.328], [8.246, 9.013, 9.224], [6.439, 2.207, 4.276], [8.666, 3.602, 9.449], [8.581, 4.345, 3.948], [6.4, 7.107, 3.774], [1.987, 5.957, 7.176], [3.505, 0.671, 9.706], [3.765, 2.55, 2.263]], "Sn": [[9.862, 9.873, 10.17], [9.733, 4.447, 0.123], [3.761, 5.029, 6.483]]}}, "structure_relaxed_by_dft": {"cubic_cell_side_angstrom": 10.784, "positions_angstrom": {"Ga": [[6.852, 1.419, 5.969], [10.133, 1.481, 1.697], [4.766, 6.21, 3.334], [1.398, 3.67, 8.612], [10.188, 5.304, 3.305], [1.572, 2.211, 5.826], [1.87, 10.681, 3.28], [7.896, 10.554, 1.749], [9.534, 0.231, 4.449], [4.424, 4.514, 9.409], [4.765, 7.217, 10.366], [4.735, 3.965, 1.359]], "In": [[3.379, 9.949, 6.09], [7.337, 2.145, 10.167], [7.618, 6.005, 4.98], [6.326, 9.797, 9.838], [1.5, 0.296, 8.604], [7.362, 4.368, 7.815], [2.556, 1.71, 0.446], [4.971, 9.626, 2.174], [7.512, 7.37, 1.787], [10.238, 8.438, 3.032], [9.054, 7.012, 9.254], [4.424, 1.821, 4.247], [2.032, 3.5, 3.176], [2.302, 7.347, 3.774], [9.222, 9.158, 6.877], [4.548, 1.679, 8.253], [7.334, 3.174, 2.715], [1.913, 8.956, 0.607], [1.947, 5.673, 0.704], [0.194, 5.762, 6.224], [5.89, 7.285, 7.427], [6.473, 9.183, 4.873], [1.542, 7.519, 8.481], [9.517, 3.209, 5.634]], "O": [[6.273, 2.935, 0.949], [2.292, 9.266, 7.801], [7.908, 10.712, 5.649], [0.628, 5.036, 9.741], [5.071, 8.435, 9.018], [1.121, 2.169, 9.579], [10.556, 1.452, 5.363], [2.959, 10.448, 1.723], [2.814, 7.305, 10.396], [1.127, 7.716, 2.011], [8.975, 0.713, 0.269], [5.116, 5.506, 0.1], [7.911, 2.619, 6.81], [0.082, 10.608, 2.754], [8.663, 1.06, 2.958], [6.51, 0.781, 8.824], [8.991, 5.14, 6.419], [2.119, 9.32, 4.513], [5.951, 8.188, 0.683], [0.886, 10.57, 10.67], [1.018, 2.236, 1.754], [3.22, 3.867, 0.036], [3.986, 7.757, 2.505], [5.001, 8.721, 6.228], [0.385, 4.046, 4.365], [9.919, 9.279, 4.895], [5.954, 5.23, 6.265], [8.949, 6.768, 3.164], [2.49, 1.006, 6.896], [2.913, 5.32, 2.523], [0.396, 6.669, 4.361], [10.267, 10.419, 8.222], [6.272, 0.09, 0.88], [3.737, 6.326, 4.93], [5.064, 1.149, 6.337], [0.202, 4.994, 1.651], [5.786, 3.347, 8.896], [7.261, 6.255, 8.632], [3.259, 3.613, 8.071], [5.665, 4.691, 2.812], [9.071, 3.072, 1.389], [10.327, 7.361, 7.536], [4.757, 10.482, 4.092], [7.123, 9.353, 2.932], [2.27, 1.441, 4.192], [0.611, 3.498, 6.923], [3.149, 3.484, 5.264], [9.021, 9.043, 1.209], [7.633, 7.875, 6.179], [4.344, 5.988, 8.238], [0.122, 8.043, 10.052], [8.674, 6.134, 0.341], [8.222, 8.989, 9.181], [6.443, 2.217, 4.306], [8.682, 3.616, 9.421], [8.58, 4.318, 3.941], [6.361, 7.099, 3.75], [1.988, 5.941, 7.164], [3.502, 0.661, 9.702], [3.778, 2.548, 2.271]], "Sn": [[9.837, 9.843, 10.143], [9.74, 4.444, 0.125], [3.761, 5.036, 6.475]]}}, "run_times": ["melt and quench on the learned potential PET-MAD-S 1.6, 6 runs (99 to 102 atoms): 10,693 to 14,836 s each on 4 vCPUs (AMD EPYC).", "r²SCAN response to a field in our DFT code, 4 runs (99 atoms): 27 to 30 s each on one H100."]}